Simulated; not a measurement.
{"formula": "Sr3ZnON2", "space_group": "P4/mmm", "property": "lattice thermal conductivity", "of": {"temperature_K": 300}, "method": {"name": "the phonons' Boltzmann equation with three-phonon, four-phonon and isotope scattering, and wave-like tunnelling between branches, on forces from r²SCAN", "program": "The DFT code, phono3py 4.13 and FourPhonon 1.3, with our own scripts for the force constants", "known_error": "In our test of r²SCAN near 300 K on 44 crystals that are bonded in three dimensions, it lay typically 13% above single crystals' measured values and 50% above polycrystals', and one in ten was off by a factor of 2."}, "notes": ["The crystal is taken as perfectly ordered, and any mixing of its elements on one kind of site, as in a solid solution, would usually lower the conductivity, and greatly if their masses differ widely.", "The conductivity is a mean over directions, for the perfect lattice as it is at 0 K, whether or not that survives to this temperature.", "The force constants were fitted to the forces in 98 randomly displaced supercells, with Born charges found by perturbation theory with r²SCAN.", "The strongest bonds set the cubic forces' share, which says little of a loosely held atom.", "The carriers' medians are weighted by the heat that each mode carries, and that of the free path needn't be the product of the other two. These medians follow whichever modes still carry the heat, so more scattering can raise them.", "Branches are counted from the lowest at each wavevector.", "The phonons' mesh has 1,575 wavevectors, and a listed mode's share of the heat is that of all its equivalent wavevectors together. The modes nearest Γ also stand for the longer waves that the mesh misses, so their shares, and those of the lowest frequencies, depend on the mesh.", "Tunnelling between branches is in the conductivity, and is left out of the shares of the heat and of the medians.", "An element's sites are numbered in the order in which the structure lists them.", "Wavevectors q are in the reciprocal axes of the conventional cell.", "The remaining notes are on the crystal's structure and ground state.", "The gap in r²SCAN is typically 20 to 30% too narrow, by our tests."], "structure": {"cell": {"a": 3.802, "c": 8.908}, "sites": [["Sr", "1a", 0, 0, 0], ["Sr", "2h", 0.5, 0.5, 0.2751], ["Zn", "1b", 0, 0, 0.5], ["O", "1c", 0.5, 0.5, 0], ["N", "2g", 0, 0, 0.2952]], "relaxed_in": "r²SCAN", "starting_structure": "a calculated one, made by putting other elements into a structure from the Materials Project or the Crystallography Open Database and relaxing it with the learned potential PET-OMat"}, "values": {"conductivity_W_per_m_K": 5.5, "conductivity_by_axis_W_per_m_K": {"a": 5.6, "b": 5.6, "c": 5.4}, "isotopically_pure_conductivity_W_per_m_K": 5.6, "conductivity_in_100_nm_grains_W_per_m_K": 3.9, "conductivity_by_axis_within_one_100_nm_grain_W_per_m_K": {"a": 3.9, "b": 3.9, "c": 4.0}, "frequency_below_which_heat_is_carried_in_100_nm_grains_cm-1": {"50%": 93, "90%": 249}, "percent_of_heat_by_the_lowest_three_branches_in_100_nm_grains": 51, "lattice_thermal_diffusivity_mm2_per_s": 2.8, "isochoric_heat_capacity_MJ_per_m3_K": 1.97, "heat_carriers": {"median_free_path_nm": 24, "median_speed_km_per_s": 2.6, "median_lifetime_ps": 8.9, "percent_of_heat_capacity_that_carries_half_the_heat": 2.0}, "frequency_below_which_heat_is_carried_cm-1": {"50%": 74, "90%": 174}, "percent_of_heat_by_frequency_cm-1": {"0 to 50": 37, "50 to 100": 31, "100 to 150": 19, "150 to 200": 5, "200 to 250": 1, "250 to 300": 2, "300 to 350": 3, "over 350": 3}, "percent_of_heat_by_branch": {"1": 27, "2": 21, "3": 15, "4": 6, "5": 7, "6": 3, "7 to 21": 20}, "modes_that_carry_the_most_heat": [{"branch": 2, "at": "q = (1/15, 1/15, 0)", "equivalent_wavevectors": 4, "frequency_cm-1": 26, "speed_km_per_s": 3.0, "lifetime_ps": 160, "percent_of_heat": 3.7}, {"branch": 1, "at": "q = (1/15, 0, 0)", "equivalent_wavevectors": 4, "frequency_cm-1": 15, "speed_km_per_s": 2.6, "lifetime_ps": 180, "percent_of_heat": 3.6}, {"branch": 1, "at": "q = (1/15, 1/15, 1/7)", "equivalent_wavevectors": 8, "frequency_cm-1": 30, "speed_km_per_s": 3.0, "lifetime_ps": 84, "percent_of_heat": 3.3}, {"branch": 3, "at": "q = (1/15, 0, 0)", "equivalent_wavevectors": 4, "frequency_cm-1": 31, "speed_km_per_s": 5.2, "lifetime_ps": 37, "percent_of_heat": 2.9}, {"branch": 3, "at": "q = (1/15, 0, 1/7)", "equivalent_wavevectors": 8, "frequency_cm-1": 41, "speed_km_per_s": 5.2, "lifetime_ps": 22, "percent_of_heat": 2.9}, {"branch": 2, "at": "q = (0, 0, 1/7)", "equivalent_wavevectors": 2, "frequency_cm-1": 14, "speed_km_per_s": 2.5, "lifetime_ps": 180, "percent_of_heat": 1.5}, {"branch": 1, "at": "q = (0, 0, 1/7)", "equivalent_wavevectors": 2, "frequency_cm-1": 14, "speed_km_per_s": 2.5, "lifetime_ps": 180, "percent_of_heat": 1.5}, {"branch": 1, "at": "q = (1/15, 1/15, 0)", "equivalent_wavevectors": 4, "frequency_cm-1": 21, "speed_km_per_s": 2.6, "lifetime_ps": 82, "percent_of_heat": 1.3}], "heat_capacity_weighted_anharmonic_linewidth_percent_of_frequency": 3.0, "cubic_forces_at_classical_thermal_displacements_percent_of_harmonic": 19, "four_phonon_percent_of_heat_carrying_phonons_scattering": 11, "tunnelling_percent_of_conductivity": 4}, "ground_state": {"method": "r²SCAN", "program": "dft", "energy_above_hull_meV_per_atom": 10, "magnetic_order": "none"}, "notes_on_the_results": {"notes": ["The conductivity would be 14% higher without four-phonon scattering, and 1% lower in the relaxation-time approximation.", "Our own correction for the longest sound waves, which phono3py's mesh samples poorly, gives 9% of the conductivity.", "The grains' walls are taken to scatter every phonon. The conductivity in grains includes 0.23 W/(m K) of tunnelling, which was calculated again with the walls' scattering added to the modes' widths. The values by axis within one grain include tunnelling.", "Tunnelling isn't calculated again for the mean values without four-phonon scattering and with one isotope of each element, but is held at 0.23 W/(m K).", "By the fitted force constants, the lowest optical mode at Γ is 87 cm⁻¹, moving the atoms mostly perpendicular to c, with 88% of its kinetic energy on Sr (88% on Sr2) and 12% on N; and the lowest mode of the waves that double the cell, at Z, is 39 cm⁻¹, moving the atoms mostly perpendicular to c, with 87% of its kinetic energy on Sr (49% on Sr2 and 38% on Sr1). Under 40 cm⁻¹ the fit can be off by tens of cm⁻¹, and can hide a weak instability. A mode can be low because its atoms are heavy, so these shares needn't show which atom is held most loosely.", "A separate calculation of its harmonic spectrum, by frozen waves, found no imaginary mode at its own wavevectors."]}, "run_times": {"this_property": ["Drawing of randomly displaced supercells: 1 s on 4 vCPUs (AMD EPYC).", "r²SCAN single point, 96 runs: from 10 s (21 atoms, 12 k-points) to 28 s (35 atoms, 12 k-points) on 4 vCPUs (AMD EPYC), summing to 28 min.", "r²SCAN single point, 6 runs: from 7 s (21 atoms, 45 k-points) to 15 s (35 atoms, 3×3×3 k-mesh) on 16 vCPUs (AMD EPYC), summing to 69 s.", "r²SCAN DFPT permittivity and Born charges with their ground state (7 atoms, 192 k-points, further k-points of its own for the field's response): 14 s on 16 vCPUs (AMD EPYC).", "phono3py and FourPhonon, phonon Boltzmann transport with three-phonon scattering and randomly sampled four-phonon processes, after a fit of force constants to given forces (7 atoms, 1,575 three-phonon q-points): 2.3 min on 16 vCPUs (Intel Xeon).", "Together these used 2.9 vCPU-hours."]}}